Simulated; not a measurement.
{"material": "amorphous Sr₀.₈La₀.₂O₀.₈N₀.₂ on monolayer MoS₂", "family": "amorphous insulators on monolayer channels", "design": {"channel": "MoS2", "host": "Sr", "guest": "La", "share": 0.2, "nitrogen": 0.2}, "what": "one cell of amorphous Sr₀.₈La₀.₂O₀.₈N₀.₂", "formula": "La10Sr40N10O40", "method": "Quenched from the melt with the learned potential PET-MAD, which also gave the vibrations, and relaxed with its cell in r²SCAN (our DFT code). The gap with vibrations is from one snapshot, so its difference from the gap at rest is noisy. A gap is at Γ. It passes over one filled level for every 20 anions, and up to as many empty ones that are spread over fewer than ten atoms. The optical permittivity is from r²SCAN in VASP.", "check_against_measurements": {"summary": "This method failed its check, against 20 barriers for holes by photoemission on MoS₂ and WS₂ of one or more layers. A change of insulator was 1.31 eV off (root mean square), where 0.5 was allowed and predicting no change gives 1.28. The values were 1.0 eV off, and the worst, one each of TiO₂ and ZnO, 2.5 eV. Three changes of channel on silica were 0.95 eV off, against 0.57. Six conduction edges by internal photoemission were from 0.4 eV too low to 1.4 eV too high. These figures are from before hydrogen was tethered to the anions in the melt. The channel's gap, which the barrier for electrons subtracts, is unchecked, as are the density, the permittivity and the bonds.", "properties": {}}, "caveats": ["By our own rule, a cell is partly crystallised if its cations' strongest Bragg peak is over half a perfect crystal's. Glassy ones have 0.15 to 0.4 of it, and some lie between.", "The hybrid's gaps of these glasses can miss those of real films by about 2 eV either way. Silica's is 9.9 eV against a measured 8.9 (Afanas'ev and Stesmans, 2000)."], "quench_ps": 13.8, "partly_crystallised": false, "gap_ev": {"r2scan": 0.754, "hse06": 1.28, "dielectric_dependent_pbe0": 1.932, "dielectric_dependent_pbe0_with_vibrations": 2.13}, "cations": {"La": {"anions_around": 5.1, "median_bond_angstrom": 2.417}, "Sr": {"anions_around": 4.675, "median_bond_angstrom": 2.52}}, "largest_force_left_ev_angstrom": 0.052, "structure_from_learned_potential": {"lattice_angstrom": [[12.859, 0.0, 0.0], [0.0, 12.859, 0.0], [0.0, 0.0, 12.859]], "sites_fractional": [["O", 0.039, 0.7015, 0.7636], ["La", 0.846, 0.3012, 0.8982], ["Sr", 0.1846, 0.7836, 0.365], ["Sr", 0.1967, 0.9342, 0.1021], ["Sr", 0.189, 0.0418, 0.3647], ["O", 0.8398, 0.2531, 0.5171], ["Sr", 0.5451, 0.3906, 0.4696], ["Sr", 0.7062, 0.9753, 0.946], ["La", 0.381, 0.4286, 0.9219], ["Sr", 0.534, 0.1953, 0.7092], ["O", 0.6535, 0.3229, 0.2998], ["N", 0.5436, 0.1993, 0.5199], ["Sr", 0.9439, 0.9724, 0.4487], ["Sr", 0.8395, 0.4989, 0.0908], ["Sr", 0.6683, 0.9345, 0.684], ["O", 0.2378, 0.5045, 0.8403], ["O", 0.7778, 0.9012, 0.0991], ["O", 0.4414, 0.284, 0.0814], ["Sr", 0.8491, 0.4163, 0.5944], ["N", 0.1399, 0.3256, 0.2897], ["Sr", 0.0424, 0.296, 0.1138], ["La", 0.4274, 0.9182, 0.8754], ["O", 0.0722, 0.1148, 0.4896], ["O", 0.5754, 0.8315, 0.5628], ["N", 0.0289, 0.7979, 0.5328], ["Sr", 0.2045, 0.8622, 0.6299], ["O", 0.4937, 0.5461, 0.8468], ["Sr", 0.5844, 0.222, 0.9528], ["O", 0.2608, 0.6782, 0.5807], ["Sr", 0.3428, 0.6297, 0.7427], ["N", 0.9179, 0.6264, 0.2108], ["Sr", 0.2988, 0.3691, 0.1804], ["Sr", 0.7816, 0.4813, 0.3387], ["O", 0.3991, 0.3923, 0.3425], ["Sr", 0.4491, 0.0415, 0.4531], ["N", 0.8373, 0.9924, 0.8053], ["O", 0.5419, 0.8455, 0.9896], ["Sr", 0.9061, 0.7073, 0.3934], ["Sr", 0.1116, 0.1249, 0.6636], ["Sr", 0.7562, 0.7434, 0.1957], ["N", 0.1946, 0.7373, 0.0579], ["Sr", 0.8258, 0.1492, 0.6803], ["Sr", 0.3133, 0.5509, 0.4208], ["O", 0.928, 0.5242, 0.4676], ["Sr", 0.1606, 0.5514, 0.0108], ["O", 0.5946, 0.047, 0.3324], ["La", 0.6605, 0.4696, 0.7809], ["O", 0.4909, 0.5903, 0.4865], ["O", 0.7157, 0.6609, 0.3982], ["La", 0.5499, 0.6463, 0.3099], ["O", 0.3173, 0.0049, 0.9792], ["N", 0.0781, 0.9247, 0.2595], ["Sr", 0.59, 0.9499, 0.1619], ["N", 0.6333, 0.5953, 0.1482], ["O", 0.3391, 0.5189, 0.0764], ["O", 0.8444, 0.8728, 0.321], ["O", 0.556, 0.0269, 0.8049], ["O", 0.3599, 0.696, 0.3153], ["O", 0.8597, 0.4332, 0.7768], ["Sr", 0.1016, 0.3684, 0.8445], ["O", 0.7699, 0.0151, 0.5438], ["O", 0.6679, 0.462, 0.6037], ["O", 0.9122, 0.1708, 0.0375], ["Sr", 0.6812, 0.886, 0.4132], ["O", 0.577, 0.8106, 0.2794], ["Sr", 0.4141, 0.7714, 0.4954], ["Sr", 0.5003, 0.2, 0.2513], ["Sr", 0.9409, 0.8506, 0.705], ["Sr", 0.9757, 0.2455, 0.3845], ["N", 0.7199, 0.3468, 0.0243], ["La", 0.0784, 0.6343, 0.575], ["Sr", 0.3649, 0.6939, 0.1256], ["O", 0.7021, 0.2531, 0.7914], ["La", 0.9792, 0.0483, 0.8961], ["O", 0.0896, 0.9643, 0.753], ["La", 0.7723, 0.23, 0.1627], ["O", 0.9849, 0.4444, 0.9729], ["O", 0.8631, 0.1218, 0.2976], ["La", 0.7027, 0.1621, 0.4351], ["Sr", 0.6483, 0.6487, 0.5781], ["O", 0.8908, 0.3677, 0.2252], ["Sr", 0.0368, 0.4954, 0.3074], ["N", 0.7231, 0.6339, 0.7982], ["Sr", 0.0206, 0.7661, 0.1305], ["O", 0.1359, 0.6115, 0.4057], ["O", 0.0351, 0.9245, 0.0119], ["Sr", 0.1487, 0.8129, 0.8803], ["O", 0.1981, 0.3234, 0.0004], ["Sr", 0.605, 0.6706, 0.9536], ["O", 0.9969, 0.2085, 0.7835], ["O", 0.4295, 0.2726, 0.8448], ["O", 0.346, 0.1349, 0.3299], ["Sr", 0.5707, 0.4212, 0.1416], ["Sr", 0.3205, 0.1861, 0.9708], ["La", 0.9118, 0.9852, 0.1875], ["O", 0.3152, 0.8092, 0.7824], ["Sr", 0.9063, 0.5956, 0.8421], ["O", 0.6438, 0.1136, 0.087], ["O", 0.2914, 0.9183, 0.473], ["Sr", 0.2743, 0.2774, 0.4173]]}, "structure_after_r2scan": {"lattice_angstrom": [[12.774, -0.002, 0.193], [-0.002, 13.04, -0.221], [0.193, -0.221, 12.679]], "sites_fractional": [["O", 0.0313, 0.7284, 0.8889], ["La", 0.8336, 0.3088, 0.898], ["Sr", 0.159, 0.7482, 0.2818], ["Sr", 0.1992, 0.9646, 0.1332], ["Sr", 0.1866, 0.0253, 0.4033], ["O", 0.8377, 0.2711, 0.5029], ["Sr", 0.5261, 0.3887, 0.4631], ["Sr", 0.711, 0.9719, 0.9579], ["La", 0.3704, 0.4367, 0.9173], ["Sr", 0.5502, 0.1971, 0.7084], ["O", 0.639, 0.3157, 0.3002], ["N", 0.5287, 0.2075, 0.5202], ["Sr", 0.947, 0.9405, 0.4777], ["Sr", 0.8286, 0.5011, 0.0963], ["Sr", 0.6806, 0.9499, 0.6883], ["O", 0.2405, 0.5177, 0.8376], ["O", 0.7906, 0.887, 0.1021], ["O", 0.4329, 0.2796, 0.0826], ["Sr", 0.8562, 0.4238, 0.6107], ["N", 0.1293, 0.3183, 0.2724], ["Sr", 0.037, 0.3028, 0.0944], ["La", 0.4392, 0.9174, 0.8747], ["O", 0.0495, 0.1061, 0.5203], ["O", 0.5811, 0.8287, 0.5753], ["N", 0.9999, 0.7719, 0.5711], ["Sr", 0.1938, 0.8384, 0.638], ["O", 0.4911, 0.5493, 0.837], ["Sr", 0.5719, 0.2094, 0.9588], ["O", 0.2567, 0.6683, 0.5784], ["Sr", 0.3493, 0.6321, 0.7346], ["N", 0.9408, 0.6379, 0.1862], ["Sr", 0.2882, 0.3832, 0.167], ["Sr", 0.7705, 0.4496, 0.3747], ["O", 0.3858, 0.395, 0.3336], ["Sr", 0.443, 0.0497, 0.4607], ["N", 0.8388, 0.9896, 0.8083], ["O", 0.5479, 0.8393, 0.9873], ["Sr", 0.9074, 0.693, 0.3921], ["Sr", 0.1437, 0.1057, 0.6751], ["Sr", 0.7617, 0.7344, 0.2043], ["N", 0.2053, 0.7718, 0.0846], ["Sr", 0.8693, 0.1546, 0.6522], ["Sr", 0.3089, 0.5612, 0.4149], ["O", 0.9247, 0.5154, 0.4631], ["Sr", 0.1567, 0.5985, 0.0017], ["O", 0.5912, 0.0437, 0.3378], ["La", 0.6315, 0.4489, 0.7538], ["O", 0.486, 0.5975, 0.4865], ["O", 0.7183, 0.6408, 0.3877], ["La", 0.5502, 0.6416, 0.3054], ["O", 0.3098, 0.0028, 0.9677], ["N", 0.0729, 0.9309, 0.2899], ["Sr", 0.5952, 0.9389, 0.1711], ["N", 0.6312, 0.5926, 0.1365], ["O", 0.328, 0.5361, 0.0703], ["O", 0.841, 0.8623, 0.34], ["O", 0.564, 0.0397, 0.8188], ["O", 0.3587, 0.7016, 0.3094], ["O", 0.0112, 0.4854, 0.6979], ["Sr", 0.1038, 0.3794, 0.8214], ["O", 0.7639, 0.0331, 0.5439], ["O", 0.6702, 0.4614, 0.5707], ["O", 0.8969, 0.189, 0.0205], ["Sr", 0.6758, 0.8947, 0.4223], ["O", 0.5789, 0.806, 0.29], ["Sr", 0.4104, 0.7804, 0.4941], ["Sr", 0.4931, 0.1874, 0.2439], ["Sr", 0.9474, 0.8347, 0.7544], ["Sr", 0.9767, 0.2284, 0.3806], ["N", 0.7045, 0.3357, 0.0228], ["La", 0.0728, 0.605, 0.5649], ["Sr", 0.3816, 0.7083, 0.1169], ["O", 0.7269, 0.2788, 0.7522], ["La", 0.9777, 0.0618, 0.8991], ["O", 0.0948, 0.9597, 0.7666], ["La", 0.7671, 0.2278, 0.1612], ["O", 0.9626, 0.4329, 0.9531], ["O", 0.8486, 0.1259, 0.2939], ["La", 0.6967, 0.1683, 0.4358], ["Sr", 0.6494, 0.6467, 0.5666], ["O", 0.8778, 0.3701, 0.2207], ["Sr", 0.0254, 0.4846, 0.295], ["N", 0.7409, 0.564, 0.8063], ["Sr", 0.9899, 0.7838, 0.0674], ["O", 0.1288, 0.6023, 0.3887], ["O", 0.0408, 0.9671, 0.0376], ["Sr", 0.1786, 0.8572, 0.907], ["O", 0.2009, 0.3286, 0.9864], ["Sr", 0.6154, 0.6536, 0.9478], ["O", 0.0189, 0.2038, 0.7789], ["O", 0.4314, 0.2759, 0.838], ["O", 0.334, 0.1174, 0.3273], ["Sr", 0.5634, 0.4163, 0.1437], ["Sr", 0.3157, 0.1875, 0.9628], ["La", 0.9153, 0.9764, 0.2134], ["O", 0.324, 0.8095, 0.7841], ["Sr", 0.9291, 0.5792, 0.8395], ["O", 0.6287, 0.1053, 0.0948], ["O", 0.2953, 0.941, 0.5246], ["Sr", 0.2621, 0.275, 0.3945]]}, "run_times": ["r²SCAN and HSE06 on the channel in our DFT code, 2 runs (3 to 12 atoms): 8 to 30 s each on 16 vCPUs (AMD EPYC, Intel Xeon).", "melt, quench and vibrations of the glass with PET-MAD, 6 runs (100 atoms): 963 to 1,903 s each on 4 vCPUs (AMD EPYC, Intel Xeon).", "r²SCAN relaxation of the glass in our DFT code, 6 runs (100 atoms): 380 to 931 s each on 16 vCPUs (AMD EPYC, Intel Xeon).", "levels of the glass in our DFT code, once with HSE06 and twice with dielectric-dependent PBE0, 6 runs (100 atoms): 345 to 885 s each on 16 vCPUs (AMD EPYC, Intel Xeon).", "melt and quench of the film with PET-MAD, 16 runs (122 atoms): 843 to 2,478 s each on 4 vCPUs (AMD EPYC, Intel Xeon).", "relaxation of the sheet on the film with PET-MAD and D3, 16 runs (158 atoms): 174 to 564 s each on 4 vCPUs (AMD EPYC, Intel Xeon).", "r²SCAN+rVV10 relaxation of the stack in our DFT code, 16 runs (158 atoms): 90 to 187 s each on 16 vCPUs (AMD EPYC, Intel Xeon)."]}